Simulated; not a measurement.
{"formula": "Cu2MnSnSeS3", "space_group": "Cm", "property": "magnetocrystalline anisotropy and orbital moments", "method": {"name": "r²SCAN with spin–orbit coupling, in the projected form, by second variation", "program": "dft", "known_error": "On insulators with first-row d³ or high-spin d⁵ ions in our tests, it missed the measured anisotropy by up to 0.35 meV per magnetic atom. On eight of those in the DFT code, second variation missed by up to 0.13 meV, which was half of that crystal's measured value, and gave the wrong sign for one with a tiny anisotropy. r²SCAN has no unique form for spins that can tilt. On 60 random magnets with small cells, in the DFT code but with older PAW data and coarser k-meshes, the spin–orbit part in its multicollinear form, which we trust less, differed from the projected form's by a median of 21%, and had the other sign for 6. In the projected form, second variation came within 10% of self-consistent runs for 56 of the 58 of those that had both."}, "notes": ["These values belong to the calculated collinear order, which may well not be the real one, and another order would have others.", "In the calculated order, spins are opposed in half of the Mn–Mn pairs at 5.55 Å and in half at 6.74 Å. The real crystal's pattern can be another.", "The anisotropy is for 0 K, and includes the dipolar energy. We haven't tested the orbital moments against measurements.", "The remaining notes are on the crystal's structure and ground state.", "r²SCAN can choose the wrong magnetic order, or give one to a crystal that really has none."], "caution": "The crystal's structure or ground state is in some doubt; see the notes after the results.", "values": {"anisotropy_constant_MJ_per_m3": 0.11, "anisotropy_energy_meV_per_magnetic_atom": 0.12, "easy_axis": "[0.86 0.04 1]", "hard_axis": "[−0.42 1 0.35]", "direction_is_clear_of_the_known_error": false, "orbital_moments_μB": {"spins along [0.86 0.04 1]": {"Mn": 0.008}, "spins along [−0.75 −0.91 1]": {"Mn": 0.004}}}, "structure": {"cell": {"a": 7.853, "b": 7.848, "c": 6.73, "beta": 125.52}, "sites": [["Cu", "4b", 0, 0.2354, 0], ["Mn", "2a", 0.4947, 0, 0.4724], ["Sn", "2a", 0.9895, 0, 0.4861], ["Se", "2a", 0.3872, 0, 0.7625], ["S", "2a", 0.8722, 0, 0.7526], ["S", "4b", 0.3579, 0.2505, 0.2166]], "relaxed_in": "r²SCAN", "starting_structure": "a calculated one from the Open Quantum Materials Database"}, "ground_state": {"method": "r²SCAN", "program": "dft", "energy_above_hull_meV_per_atom": 20, "magnetic_order": "antiferromagnetic"}, "notes_on_the_results": {"notes": ["Spin–orbit coupling is added to the collinear state by second variation. In r²SCAN the spin moments within atomic spheres are Mn ±4.16 μB. Without spin–orbit coupling, and on a rough k-mesh, the gap is about 0.4 eV.", "The easiest direction comes out as [0.86 0.04 1]. Spins along [−0.75 −0.91 1] cost 0.116 meV per magnetic atom more, and along [−0.42 1 0.35], the hardest, 0.139. The barrier between the first two is K = 0.110 MJ/m³, to within about 0.001 from the k-points and their smearing. In our tests on insulators semilocal functionals have missed by as much as this K, so which direction is easiest is in some doubt. The order has less symmetry than the crystal, and this is for the domain whose spins are reversed by the shortest step along [1 −1 0] and kept by that along [110].", "In meV per magnetic atom, the energy along [−0.75 −0.91 1] less that along [0.86 0.04 1] is made of +0.135 from spin–orbit coupling in second variation and −0.019 from the dipolar fields between the atoms (without a sample's shape). Half the change in each element's spin–orbit energy is Cu +0.003, Mn +0.067, Sn +0.021, Se +0.053, S −0.007. That splits what two elements cause together equally between them, and would add up to the first part if second order were exact.", "Orbital moments are means over a site's atoms, projected on orthogonalised (Löwdin) atomic orbitals, in second variation, and positive where parallel to the atom's spin.", "The dipolar part is summed over the spin density of the run without spin–orbit coupling. It leaves out each atom's field on itself, taking an atom to be all the points that lie nearest to it. With touching spheres as the atoms, it would be −0.020 meV per magnetic atom, in place of −0.019.", "In its projected form, r²SCAN sees the spin density only along the direction that is being tested, so a tilt of the spins away from that direction has no exchange field.", "The finest k-mesh has 480 points, with a smearing of 0.05 eV. The directions are compared by their free energies at that smearing. The PAW data and the cutoff, of 528 eV, are the defaults of the DFT code.", "The remaining notes are on the crystal's structure and ground state.", "Without a U, the gap in r²SCAN of a compound with moments on an open d shell can be several times too narrow."]}, "run_times": {"this_property": ["r²SCAN single point (16 atoms, 60 k-points, spin-polarised): 36 s on 8 vCPUs (Intel Xeon).", "NumPy and SciPy, dipolar sum over the spin density: 6 s on 8 vCPUs (Intel Xeon).", "r²SCAN single point with force-theorem magnetic anisotropy, continued from the converged state (16 atoms, 60 k-points, 480-point k-mesh for the non-self-consistent bands, spin-polarised): 8.3 min on 8 vCPUs (Intel Xeon).", "Together these used 72 vCPU-minutes."]}}